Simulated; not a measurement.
{"formula": "InRhO3", "space_group": "Pnma", "property": "quasiparticle band gap", "method": {"name": "G₀W₀ from r²SCAN with the DFT code's correction for the incomplete basis, without phonons or spin–orbit coupling, but for the values that name the coupling", "program": "The DFT code, with the basis correction from", "known_error": "In our tests on 13 compounds of Ru, Pd, Os, Ir or Pt, G₀W₀ from r²SCAN with the basis correction and the self-energy's diagonal alone missed 8 measured band gaps by 0.1 eV on average (by 13% in the median) and by 0.3 at worst, and was too wide in 5 and too narrow in 3. It lay from 0.12 eV below to 0.54 eV above the 5 measured optical gaps, which excitons can lower, and differed from them by 10% in the median. Spin–orbit coupling was included in those tests. No compound of Rh was in those tests. No compound in those tests contains O, or has a measured gap over 2 eV, so the error may be larger here."}, "notes": ["For the gap with spin–orbit coupling, each band edge is moved as the coupling moves it in r²SCAN.", "Coordinates of k are in the reciprocal axes of the conventional cell.", "The remaining notes are on the crystal's structure and ground state.", "A real form can lie above another if it is made at high pressure or temperature. DFT can also misrank two forms, as r²SCAN puts rutile above anatase, and hcp Co above bcc."], "caution": "Some of these results are doubtful; see the notes after them.", "structure": {"cell": {"a": 5.435, "b": 7.729, "c": 5.255}, "sites": [["In", "4c", 0.0646, 0.25, 0.4744], ["Rh", "4a", 0, 0, 0], ["O", "4c", 0.431, 0.25, 0.6374], ["O", "8d", 0.1983, 0.5775, 0.695]], "relaxed_in": "r²SCAN", "starting_structure": "a calculated one from the Materials Project"}, "values": {"band_gap_eV": 1.69, "gap_type": "direct, or nearly so", "valence_top_at": "Γ", "conduction_bottom_at": "Γ", "least_direct_gap_eV": 1.69, "numerical_error_eV": 0.25, "quasiparticle_weight_at_valence_top": 0.72, "quasiparticle_weight_at_conduction_bottom": 0.79, "gap_between_the_same_states_in_r²SCAN_eV": 0.92, "gap_between_the_same_states_with_bare_exchange_eV": 9.6, "band_gap_with_spin_orbit_eV": 1.68, "least_direct_gap_with_spin_orbit_eV": 1.68}, "ground_state": {"method": "r²SCAN", "program": "dft", "energy_above_hull_meV_per_atom": 47, "band_gap_eV": 0.92, "magnetic_order": "none"}, "notes_on_the_results": {"notes": ["Other k-points, in another valley or along a flat band, lie so near an edge in energy that whether the gap is direct is too close to tell. Taken at face value, the valence band is 0.04 eV lower at the zone-boundary point k = (0.5, 0, 0.5) than at Γ.", "On 64 k-points, with the screening and the empty bands cut off at 100 eV, G₀W₀'s gap is an unconverged 1.21 eV between the final edge states. Extrapolating the mesh, from 32 and 64 points, changes that by 0.00 eV. The DFT code's own correction for the incomplete basis, taken from two further runs on that finer mesh, one without it and one with it and with the program's own choice of bands and screening cutoff, changes it by +0.47 eV. The numerical error is about ±0.25 eV, mostly from the basis. The basis's share of that error isn't measured for this crystal, but is taken as 40% of the correction, and at least 0.25 eV.", "The compact d levels of Rh converge very slowly with the basis in GW, so where they form a band edge, the gap rests on the DFT code's correction for that basis, and may be off by a few tenths of an eV. Its accuracy isn't established for Rh, where the error may be larger.", "Spin–orbit coupling changes r²SCAN's gap by under 0.02 eV.", "As is usual, this G₀W₀ takes only the self-energy's diagonal, and linearises the quasiparticle equation. The weights Z are from the runs without the basis correction.", "The DFT code gives the quasiparticle levels and their correction for the basis, and our own scripts extrapolate them in k-points and interpolate them onto a denser mesh of k-points.", "The remaining notes are on the crystal's structure and ground state.", "Another structure of this formula, one from the Materials Project in space group P2_1/c, lies 30 meV per atom below the crystal."]}, "run_times": {"this_property": ["G₀W₀@r²SCAN quasiparticle energies with their ground state, 2 runs (20 atoms, 597 bands, 100 eV screening cutoff): 18 s (32 k-points) and 35 s (64 k-points) on 16 vCPUs (AMD EPYC).", "r²SCAN single point with band energies (20 atoms, 96 k-points, bands at 18 k-points): 15 s on 4 vCPUs (AMD EPYC).", "G₀W₀@r²SCAN quasiparticle energies without the basis correction, with their ground state (20 atoms, 64 k-points, 597 bands, 100 eV screening cutoff): 11 min on 4 vCPUs (Intel Xeon).", "G₀W₀@r²SCAN quasiparticle energies with the basis correction, with their ground state (20 atoms, 64 k-points, 416 bands, 100 eV screening cutoff): 13 min on 4 vCPUs (Intel Xeon).", "r²SCAN+SOC single point with band energies (20 atoms, 72 k-points, with a search for the band edges over many further k-points): 19 s on 16 vCPUs (AMD EPYC).", "Together these used 2.0 vCPU-hours."]}}